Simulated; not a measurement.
{"step": "Sc(N(CH3)2)3* → Sc(CH3NCH2)(N(CH3)2)2* + H*", "face": "ScSi(010)", "about": "Part of a network of reactions for the thermal atomic layer deposition of ScSi on itself. The slab was cut from the crystal at rev-vdW-DF2's lattice (a = 3.975, b = 9.870, c = 3.658 Å), and is 7.6 Å thick, with its lowest 50% of atoms held and Sc and Si outermost. In rev-vdW-DF2 it had the lowest surface energy of 26 endings of 9 low-index faces that aren't polar, each in its smallest cell, at chemical potentials midway between those of the film's equilibria with its two neighbouring solids. In rev-vdW-DF2's tests of this slab with Cl, CO and an adatom, a finer k-mesh than the energies' moved an energy of adsorption by up to 0.01 eV (0.6%), a wider cell (where the site was the same) by 0.007 eV (0.3%), and more held layers by 0.02 eV (1.1%), where the percentages are of those energies' mean size. Its low work function can bring the program's warning of density in the vacuum, but 7.5 Å more vacuum moved the energies of HN(CH₃)₂, CH₃ and Br by at most 0.001 eV (0.1% of their binding).", "method": "Plane-wave PAW DFT in our DFT code. rev-vdW-DF2 made the structures and vibrations, from starts that learned potentials proposed, and r²SCAN+rVV10, optB88-vdW and RPBE are single points on those structures. optB88-vdW is close kin to rev-vdW-DF2, so their agreement shows little, and RPBE has no dispersion, so it binds large fragments too weakly. A star marks what is adsorbed. Each fragment is alone in its cell on a clean face, where a film that grows is crowded and rough. Energies are electronic, with no zero-point energy unless they say so. The slab is Sc44Si44, with its lowest 44 atoms held, in a cell of 1.60 nm² by 25 Å, with a dipole correction. Its k-mesh is 2×2 shifted for structures and 2×2 shifted for energies, which are extrapolated from a Gaussian smearing of 0.2 eV. Each energy had a search for lower electronic states. rev-vdW-DF2's also tested for a magnet, and the other methods have spin only where it found one. Wavenumbers are with the slab held still, so by the reduced mass the stretch of a bond to one of its atoms is too low, by up to about half where that atom is much the lighter. Reactants and products are each at their lowest found, and apart, from runs that aren't among those timed here. For a metal complex that any cycle doses, a whole silane, H2, O2, O3 and N2O, that is only among the forms in which it lands from the gas. Free molecules and solids were relaxed in rev-vdW-DF2 too, in cells and meshes of their own, and each method has one cutoff for them and the slab. Atoms count as bonded within 1.22 times the sum of their covalent radii plus 0.1 Å, and hollows of different stacking aren't told apart.", "search": "The learned potential PET-MAD began 18 scans and 40 guesses with the bonds half made, and refined the lowest, which it also tried at 24 other places. Another learned potential climbed from 32 copies of the lowest tops. DFT tried 4 of the lowest paths, and a lower one may exist. Moves between sites and conformers are taken to be faster than the step. One calculator jumped between all these structures, which is the likely cause of any warning on its trajectory's energy.", "known_errors": ["Against 15 barriers of small molecules on Ru, Rh, Ir and NiAl, derived from measurements (three are those of functionals that match molecular beams, one of them RPBE), the mean absolute error was 0.41 eV (46% of the mean size) in rev-vdW-DF2, 0.50 (55%) in r²SCAN+rVV10, 0.35 (39%) in optB88-vdW and 0.16 (18%) in RPBE. On average rev-vdW-DF2 put the 7 from the gas 0.56 eV (77%) too low, the 5 splittings on the surface 0.29 eV (31%) too low and the 3 recombinations 0.28 eV (22%) too high. In rev-vdW-DF2, 29 differences between them of over 0.2 eV (0.87 on average) were 58% off, and 86% had the right sign. So rev-vdW-DF2 missed our pass mark (0.2 eV and 25%, with differences under 50% off and 85% right in sign). RPBE met it. Trends between faces are barely tested. No measured case had a halogen, a precursor or a large ligand, or was on Mo or a silicide.", "In all 26 whole reactions that were checked against tabulated enthalpies (of metal halides, carbonyls and RuO₄), all four methods put the way from the gaseous precursor to the film too far uphill, by a mean 1.6 to 1.9 eV a molecule (47% to 57% of the mean size). Their spread doesn't show this error, and how it's shared among the steps is unknown.", "A random 162 steps were searched again on PET-MAD alone, about three times as hard and from another seed. In rev-vdW-DF2 its top was over 0.1 eV lower (about 14% of a typical barrier) in 24, and that much higher in 11. Only 10 of the lower ones were converged saddles that lead to the products, and those were at most 0.5 eV lower.", "As a test of the program alone, VASP made r²SCAN+rVV10 single points on the same structures for 1099 steps of smaller fragments without spin. Its barriers differed from our DFT code's by a mean 0.004 eV (0.6% of their mean size), and by at most 0.03."], "outcome": "The top is a saddle that was converged on DFT's forces, with a negative curvature along its mode. DFT relaxations from its two sides gave the structures before and after it. Those could stop at 0.05 eV/Å, so either may be a shelf and no true minimum.", "top_above_the_reactants_eV": {"rev-vdW-DF2": 0.78, "r²SCAN+rVV10": 0.82, "optB88-vdW": 0.79, "RPBE": 0.88, "range": "0.10 eV, 12% of their mean size (0.04 eV without RPBE)"}, "top_above_the_free_molecule_eV": {"rev-vdW-DF2": -3.04, "r²SCAN+rVV10": -3.25, "optB88-vdW": -3.25, "RPBE": -0.82, "range": "2.43 eV, 94% of their mean size (0.21 eV without RPBE)", "signs": "agree"}, "reaction_energy_eV": {"rev-vdW-DF2": -0.55, "r²SCAN+rVV10": -0.61, "optB88-vdW": -0.59, "RPBE": -0.46, "range": "0.15 eV, 27% of their mean size (0.06 eV without RPBE)", "signs": "agree"}, "rates": {"about": "By transition-state theory, at kT/h over the highest in free energy of the top and the two sides, with no tunnelling, diffusion or count of equivalent paths. Where two fragments meet, a constant is per site, and is to be multiplied by both coverages. The adsorbate's atoms vibrate harmonically on a rigid slab, with imaginary modes and those under 50 cm⁻¹ raised to that, which understates the entropy of what is loosely bound.", "°C": [200, 300, 400], "forward": {"rev-vdW-DF2_zero_point_change_to_the_top_eV": -0.17, "rev-vdW-DF2_prefactor_over_the_top_at_300_°C_per_s": "1.7e+12", "log10_rate_constant_per_s": {"rev-vdW-DF2": [5.7, 6.9, 7.7], "r²SCAN+rVV10": [5.4, 6.6, 7.5], "optB88-vdW": [5.7, 6.9, 7.7], "RPBE": [4.7, 6.1, 7.0], "range": [1.0, 0.8, 0.7], "range_without_RPBE": [0.3, 0.3, 0.2]}}, "backward": {"rev-vdW-DF2_zero_point_change_to_the_top_eV": 0.02, "rev-vdW-DF2_prefactor_over_the_top_at_300_°C_per_s": "6.7e+12", "log10_rate_constant_per_s": {"rev-vdW-DF2": [-1.5, 1.0, 2.8], "r²SCAN+rVV10": [-2.6, 0.1, 2.0], "optB88-vdW": [-2.0, 0.6, 2.4], "RPBE": [-1.6, 0.9, 2.7], "range": [1.1, 0.9, 0.8], "range_without_RPBE": [1.1, 0.9, 0.8]}}, "from_the_gas": {"about": "Of an ideal gas that is trapped at every collision, and then either leaves or takes this step, on 15 sites a nm².", "collisions_per_site_and_s_at_10_Pa": [6100.0, 5500.0, 5100.0], "log10_chance_per_collision": {"rev-vdW-DF2": [0.0, 0.0, 0.0], "r²SCAN+rVV10": [0.0, 0.0, 0.0], "optB88-vdW": [0.0, 0.0, 0.0], "RPBE": [0.0, 0.0, -0.4], "range": [0.0, 0.0, 0.4], "range_without_RPBE": [0.0, 0.0, 0.0]}}}, "in_rev-vdW-DF2": {"apart": {"Sc(N(CH3)2)3*": "Sc to 3 Sc and 1 Si; N to 1 Sc (×3)", "Sc(CH3NCH2)(N(CH3)2)2*": "Sc to 4 Sc and 1 Si; C to 1 Sc; N to 1 Sc (×3)", "H*": "H to 2 Sc"}, "along_the_path": {"before": {"eV_against_the_top_on_the_structures_mesh": -0.79, "parting_C20–H23_Å": 1.11, "bonded": "Sc to 3 Sc and 1 Si; N to 1 Sc (×3)"}, "top": {"eV_against_the_top_on_the_structures_mesh": 0.0, "parting_C20–H23_Å": 1.6, "bonded": "Sc to 4 Sc and 1 Si; N to 1 Sc (×3); H to 1 Sc"}, "after": {"eV_against_the_top_on_the_structures_mesh": -0.67, "parting_C20–H23_Å": 2.66, "bonded": "Sc to 4 Sc and 1 Si; N to 1 Sc (×3); H to 1 Sc; C to 1 Sc"}}, "at_the_top": {"bonds_to_the_slab_Å": {"Sc1–Si(s)": [2.65], "Sc1–Sc(s)": [3.18, 3.31, 3.34, 3.6], "N6–Sc(s)": [2.29], "N15–Sc(s)": [2.23], "H23–Sc(s)": [2.15], "N24–Sc(s)": [2.17]}, "own_bonds_Å": {"Sc1–N6": 2.23, "C2–N6": 1.47, "N6–C7": 1.47, "Sc1–N15": 2.27, "C11–N15": 1.47, "N15–C16": 1.47, "Sc1–C20": 2.28, "Sc1–H23": 1.94, "Sc1–N24": 2.32, "C20–N24": 1.43, "N24–C25": 1.47}, "bader_charge_e": -1.13, "bader_charges_e": {"Sc1": 1.62, "C2": 0.29, "N6": -1.21, "C7": 0.31, "C11": 0.29, "N15": -1.21, "C16": 0.31, "C20": 0.11, "N24": -1.22, "C25": 0.32}, "work_function_eV": {"clean": 2.94, "with_it": 2.89}, "d_band_centre_of_the_bonded_atoms_when_clean_eV": 1.38, "largest_move_of_a_slab_atom_Å": 0.21, "wavenumbers_cm-1": "976i 63 71 81 93 103 124 128 138 150 163 165 178 188 201 207 225 235 250 256 266 276 298 306 328 361 374 454 466 477 646 756 883 893 904 1017 1026 1030 1048 1065 1071 1084 1088 1091 1113 1116 1120 1154 1191 1198 1376 1378 1383 1395 1402 1404 1407 1409 1414 1424 1430 1434 1439 1441 1447 1448 1455 2720 2807 2821 2830 2832 2840 2846 2852 2866 2880 2898 2902 2915 2922 2966 3014 3042", "structure_Å": "Sc1 0.00 0.00 2.14; C2 0.78 3.15 2.96; H3 0.37 4.19 3.00; H4 1.69 3.18 2.33; H5 1.10 2.89 3.99; N6 -0.21 2.21 2.42; C7 -1.47 2.43 3.13; H8 -1.36 2.30 4.22; H9 -1.86 3.46 2.97; H10 -2.25 1.74 2.78; C11 2.97 0.56 2.98; H12 2.68 0.71 4.04; H13 4.05 0.32 2.98; H14 2.83 1.50 2.44; N15 2.20 -0.53 2.35; C16 2.56 -1.77 3.04; H17 2.27 -1.75 4.11; H18 2.09 -2.63 2.56; H19 3.66 -1.92 3.02; C20 -1.69 -1.29 2.98; H21 -1.42 -1.11 4.05; H22 -2.76 -1.53 2.92; H23 -1.89 -0.24 1.78; N24 -0.78 -2.18 2.31; C25 -0.37 -3.30 3.16; H26 0.12 -2.96 4.09; H27 -1.23 -3.92 3.45; H28 0.35 -3.95 2.62; Si(s) -0.22 0.02 -0.50; Sc(s) 0.04 2.67 0.19; Sc(s) 2.41 -0.53 0.13; Sc(s) -2.88 0.51 0.03; Sc(s) -0.61 -2.65 0.20"}}, "notes": ["Whatever has over nine atoms other than H is in a wider cell than the rest. Each energy is taken against its own cell's clean slab."], "run_times": ["a search for a fragment's poses with the learned potential PET-MAD (116 atoms): 1,643 s on 16 vCPUs (AMD EPYC).", "a search for a step's saddles with the learned potential PET-MAD (116 atoms): 833 s on 16 vCPUs (Intel Xeon).", "rev-vdW-DF2 search for a saddle and its ends in our DFT code, with the learned potential PET-MAD choosing the steps, 2 runs (116 atoms): 1,197 to 1,300 s each on 16 vCPUs (AMD EPYC, Intel Xeon).", "rev-vdW-DF2 relaxation of a slab in our DFT code (88 atoms): 95 s on 16 vCPUs (Intel Xeon).", "rev-vdW-DF2 single point on a slab in our DFT code, with a search for lower electronic states, 3 runs (88 to 116 atoms): 84 to 385 s each on 16 vCPUs (AMD EPYC, Intel Xeon).", "r²SCAN+rVV10 single point on a slab in our DFT code, with a search for lower electronic states, 2 runs (88 to 116 atoms): 126 to 187 s each on 16 vCPUs (AMD EPYC).", "optB88-vdW single point on a slab in our DFT code, with a search for lower electronic states, 2 runs (88 to 116 atoms): 44 to 48 s each on 16 vCPUs (AMD EPYC, Intel Xeon).", "RPBE single point on a slab in our DFT code, with a search for lower electronic states, 2 runs (88 to 116 atoms): 42 to 142 s each on 16 vCPUs (AMD EPYC, Intel Xeon).", "searches for saddles and their ends with a learned potential, and not DFT (116 atoms): 28 s on one shared H100.", "rev-vdW-DF2 force constants of an adsorbate by finite differences in our DFT code, 5 runs (116 atoms): 704 to 1,042 s each on 16 vCPUs (AMD EPYC, Intel Xeon)."]}